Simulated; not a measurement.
{"formula": "BaHg4F12", "space_group": "Im-3m", "property": "electric field gradients and quadrupole couplings", "method": {"name": "r²SCAN", "program": "dft", "known_error": "These runs use's own PAW data, which differ from the ground state's."}, "notes": ["The gradients are for atoms at rest. Vzz is the tensor's principal value of largest size. A coupling is the size of eQVzz/h, for the isotope's tabulated quadrupole moment Q (Stone, IAEA, INDC(NDS)-0833, 2021).", "Spin–orbit coupling is left out, which can move the gradients at and beside Hg. In our tests it moved some heavy elements' by next to nothing, and Bi's in Bi₂Se₃ by over half.", "We haven't compared a gradient at Hg with measurement, so the known error doesn't cover it."], "caution": "Some of these results are doubtful; see the notes after them.", "values": {"sites": {"Ba": {"Vzz_1e21_V_per_m2": 0.0}, "Hg": {"Vzz_1e21_V_per_m2": -8.89, "asymmetry": 0.0, "Vzz_axis": "along ⟨111⟩", "isotope": "201Hg", "quadrupole_coupling_size_MHz": 83.2, "highest_NQR_line_MHz": 41.6}, "F": {"Vzz_1e21_V_per_m2": 18.5, "asymmetry": 0.16}}}, "structure": {"cell": {"a": 8.773}, "sites": [["Ba", "2a", 0, 0, 0], ["Hg", "8c", 0.25, 0.25, 0.25], ["F", "24h", 0, 0.2286, 0.2286]], "relaxed_in": "r²SCAN", "starting_structure": "a calculated one from the Alexandria database"}, "ground_state": {"method": "r²SCAN", "program": "dft", "energy_above_hull_meV_per_atom": 36, "magnetic_order": "none"}, "notes_on_the_results": {"notes": ["Among the atoms of Hg, Vzz lies along 4 different directions.", "At F, a coarser mesh of k-points may change the gradient by up to a quarter, or by 0.04 × 10²¹ V/m² where it is small.", "The remaining notes are on the crystal's structure and ground state.", "The crystal's relaxation began in space group Im-3 with 17 atoms in the primitive cell, and ended within 0.03 Å of the higher symmetry of space group Im-3m.", "The ground state's Fermi level lies about 0.4 eV below a gap of about 1.8 eV, with 2 holes between them for every 17 atoms.", "By the formula's charges, there are holes on its Hg or its anions, which r²SCAN may spread too far. So the real crystal may have moments or a gap, as most other salts with such holes do in our calculations."]}, "run_times": {"this_property": ["r²SCAN single point with electric field gradients (17 atoms, 500 k-points): 44 s on 4 vCPUs (Intel Xeon).", "r²SCAN single point with electric field gradients on a coarser k-mesh as a check (17 atoms, 256 k-points): 23 s on 4 vCPUs (Intel Xeon).", "Together these used 4.5 vCPU-minutes."]}}